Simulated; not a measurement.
{"series": "Loss of CH2tBu from MMe3(CH2tBu) as a radical, in the gas", "what_changes": "the central atom, M", "about": "These values are gathered from the members' own records, and the series may have further members that aren't given here. A pair of members is compared in the methods that have both. The methods disagree on it if two put it in opposite orders, each by more than any stated margin, and it's otherwise too close to tell if one is within that margin. Signs are counted likewise. A percentage is null where the mean size is within the margin. Agreement between methods doesn't show that they're right.", "quantities": [{"quantity": "the reaction's enthalpy at 298 K, in kJ/mol", "methods_and_checks": ["Single points, in Gaussian bases, on PBE0-D3(BJ) structures, with shared vibrational and spin–orbit terms. CCSD(T) is in a triple-zeta basis, with MP2's correction to quadruple zeta. A member may never have been made. The check that follows covers only the members that are marked as within it. On 36 measured main-group bond enthalpies (nearly all to H, halogens or alkyls, and none of them to Ga or In), ωB97M-V is off by a mean of 10 kJ/mol (3.1%), and passes the marks that were set beforehand."], "members": [{"member": "SiMe3(CH2tBu)", "note": "It's within the check.", "ωB97M-V": 377.2, "PBE0-D3(BJ)": 350.5, "r²SCAN-D4": 333.8, "ωB97M(2)": 374.5, "CCSD(T)": 367.7}, {"member": "GeMe3(CH2tBu)", "note": "It's within the check.", "ωB97M-V": 323.3, "PBE0-D3(BJ)": 310.5, "r²SCAN-D4": 293.5, "ωB97M(2)": 330.3, "CCSD(T)": 328.6}, {"member": "SnMe3(CH2tBu)", "note": "It's within the check.", "ωB97M-V": 283.7, "PBE0-D3(BJ)": 270.4, "r²SCAN-D4": 251.6, "ωB97M(2)": 288.7, "CCSD(T)": 287.1}], "agreement": {"margin": 4.0, "all methods": {"on_each_member's_sign": {"agree": 3, "disagree": 0}, "on_each_pair's_order": {"agree": 3, "disagree": 0}}, "PBE0-D3(BJ) against ωB97M-V": {"on_each_member's_sign": {"agree": 3, "disagree": 0}, "on_each_pair's_order": {"agree": 3, "disagree": 0}, "mean_difference": -17.6, "mean_absolute_difference_as_percent_of_the_mean_size": 5.4, "mean_absolute_difference_in_changes_between_members_as_percent_of_their_mean_size": 14.9}, "r²SCAN-D4 against ωB97M-V": {"on_each_member's_sign": {"agree": 3, "disagree": 0}, "on_each_pair's_order": {"agree": 3, "disagree": 0}, "mean_difference": -35.1, "mean_absolute_difference_as_percent_of_the_mean_size": 10.7, "mean_absolute_difference_in_changes_between_members_as_percent_of_their_mean_size": 14.5}, "ωB97M(2) against ωB97M-V": {"on_each_member's_sign": {"agree": 3, "disagree": 0}, "on_each_pair's_order": {"agree": 3, "disagree": 0}, "mean_difference": 3.1, "mean_absolute_difference_as_percent_of_the_mean_size": 1.5, "mean_absolute_difference_in_changes_between_members_as_percent_of_their_mean_size": 10.4}, "CCSD(T) against ωB97M-V": {"on_each_member's_sign": {"agree": 3, "disagree": 0}, "on_each_pair's_order": {"agree": 3, "disagree": 0}, "mean_difference": -0.267, "mean_absolute_difference_as_percent_of_the_mean_size": 1.8, "mean_absolute_difference_in_changes_between_members_as_percent_of_their_mean_size": 15.8}}}, {"quantity": "the length of the bond that breaks, in Å", "methods_and_checks": ["Relaxed in PBE0-D3(BJ), in the DFT code. On 33 measured gas-phase bond lengths, PBE0-D3(BJ) is off by a mean of 0.009 Å (0.5%), and passes the marks that were set beforehand."], "members": [{"member": "SiMe3(CH2tBu)", "PBE0-D3(BJ)": 1.891}, {"member": "GeMe3(CH2tBu)", "PBE0-D3(BJ)": 1.969}, {"member": "SnMe3(CH2tBu)", "PBE0-D3(BJ)": 2.166}]}]}